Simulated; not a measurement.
{"formula": "CdSbS2Br", "space_group": "C2/m", "property": "band gap", "method": {"name": "HSE06, without phonons or spin–orbit coupling, but for the values that name the coupling", "program": "dft", "known_error": "In our tests on 150 semiconductors to which it gave 1 to 4 eV, HSE06 missed the measured gap by 0.3 eV on average, and was up to about 1 eV too narrow in ionic ones."}, "notes": ["HSE06's band edges were sought on its k-mesh, at points where the ground state's bands lie at or near their edges, and where its own levels pointed to a narrower gap. So a place that symmetry doesn't fix is usually taken from those bands, and is only rough.", "The change that spin–orbit coupling makes to the gap is from HSE06 made self-consistent with it.", "In our tests on 16 gaps under 4 eV, HSE06 with the coupling was 0.2 eV narrower than measured on average, and it can be 1 eV narrower in an ionic crystal.", "Coordinates of k are in the reciprocal axes of the conventional cell."], "values": {"band_gap_eV": 2.31, "gap_type": "indirect, but nearly direct", "valence_top_at": "zone-boundary point k = (1, 0, −0.5)", "conduction_bottom_at": "near k = (0.67, 0, −0.01)", "least_direct_gap_eV": 2.33, "least_direct_gap_at": "zone-boundary point k = (1, 0, 0)", "band_gap_with_spin_orbit_eV": 2.26, "least_direct_gap_with_spin_orbit_eV": 2.28}, "structure": {"cell": {"a": 13.068, "b": 3.941, "c": 9.822, "beta": 91.62}, "sites": [["Cd", "2a", 0, 0, 0], ["Cd", "2c", 0, 0, 0.5], ["Sb", "4i", 0.2886, 0, 0.1847], ["S", "4i", 0.0839, 0, 0.7609], ["S", "4i", 0.3548, 0, 0.9505], ["Br", "4i", 0.3662, 0, 0.5741]], "relaxed_in": "r²SCAN", "starting_structure": "a measured one from the Crystallography Open Database"}, "ground_state": {"method": "r²SCAN", "program": "dft", "energy_above_hull_meV_per_atom": 0, "band_gap_eV": 1.86, "band_gap_with_spin_orbit_eV": 1.82, "magnetic_order": "none"}, "run_times": {"this_property": ["HSE06 single point with band energies, 2 runs (10 atoms): 16 s (25 k-points, bands at 4 k-points) and 43 s (48 k-points, bands at 3 k-points) on 16 vCPUs (AMD EPYC).", "HSE06+SOC single point with band energies (10 atoms, 25 k-points, bands at 4 k-points): 1.9 min on 16 vCPUs (AMD EPYC).", "Together these used 46 vCPU-minutes."]}}